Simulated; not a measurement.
{"series": "Single H atoms in oxygen vacancies in amorphous In–Ga–Zn oxide (In:Ga:Zn = 1:1:2)", "what_changes": "the site, named by the metals about the O that was taken out", "about": "These values are gathered from the members' own records, and the series may have further members that aren't given here. A pair of members is compared in the methods that have both. The methods disagree on it if two put it in opposite orders, each by more than any stated margin, and it's otherwise too close to tell if one is within that margin. Signs are counted likewise. A percentage is null where the mean size is within the margin. Agreement between methods doesn't show that they're right.", "quantities": [{"quantity": "the level (+1/−1) from the conduction edge, in eV", "methods_and_checks": ["Plane-wave PAW DFT, in periodic amorphous cells of about 72 metal atoms that a learned potential quenched and r²SCAN relaxed. r²SCAN found the structures, and the hybrids are single points there. DD-PBE0 has 1/ε∞ of exact exchange, and HISS is a double range-separated hybrid. \"HSE06, relaxed\" is no single point, but has each structure converged again in HSE06. At each charge DFT relaxed starting structures about the site, and for a full shell that stayed there a learned potential proposed more. The lowest form at the site was taken, which needn't be the lowest in the cell. Where hops were searched, it then settled, step by step, into any lower minimum that it reaches with its electrons kept, either over less than 0.2 eV or, if that minimum is no hop away, by a way no higher than its lowest hop. Values are for the settled form unless they say otherwise. Only forms with the H on metal were searched, and a hydroxyl beside trapped electrons may lie lower. Further electrons count as the defect's if a metal within 4.2 Å of the H has a good share of them, so their trap may be a new bond beside it. Some starts at −1 moved metals or an O by 1 to 3 Å to make room for one, and how fast such a form arises is unknown. The learned potential followed up only the first round of those starts, and only where that gave a new or lower form. A formation energy has the Fermi level at the conduction edge, counts O from ½O₂ and H from ½H₂ at rest, and has Kumagai and Oba's correction for a charge's images. A level (q/q′) is the Fermi level at which those charges tie. Levels are counted from the same method's conduction edge in the perfect cell, with its atoms at rest, so a negative one is in the gap and a positive one in the band. A site that has no such form, as one that traps nothing, has no value. From each method's conduction edge, 29 levels lay on average 0.57 eV higher in r²SCAN than in the RPA with G₀W₀'s edge, and 0.40 higher in HSE06 (19 and 14% of G₀W₀'s gap). DD-PBE0's and HISS's differed from the RPA's by 2 and 5% of it (root mean squares), though their gaps are 17% wider. In a larger sample r²SCAN's offset from the RPA was about 60% greater in Ga₂O₃ than in In-rich films, and HSE06's 35% (from seven and eight levels), so both probably understate a fall in levels with Ga. Shallow forms may ionise in a larger cell, and are commonest in films with little Ga. We found no measured thermodynamic level or formation energy of this defect in an amorphous film, so those and their trends with composition are unchecked. In crystalline ZnO, r²SCAN makes H on an O site a shallow donor, as is observed. Five of hydrogen's harmonic wavenumbers in crystalline ZnO and In₂O₃ were 5.3% from measured ones in r²SCAN (root mean square, with the stretches' anharmonicity taken out), which just misses our bar of 5%. This defect's two were 8% low and 5% high. HSE06's gap of amorphous InGaZnO₄ is 21% under measured ones, and DD-PBE0's and HISS's are 8 to 9% over."], "members": [{"member": "cell 1, site 132 (Ga2Zn)", "r²SCAN": 0.91, "HSE06": 0.68, "DD-PBE0": 0.28, "HISS": 0.42, "HSE06, relaxed": 0.63}, {"member": "cell 1, site 73 (In2Zn2)", "r²SCAN": 0.52, "HSE06": 0.24, "DD-PBE0": -0.18, "HISS": -0.15, "HSE06, relaxed": 0.19}, {"member": "cell 1, site 81 (GaZn2)", "note": "Its defect led to a lower form of the cell. Its trapped form is shallow in r²SCAN.", "r²SCAN": 1.3, "HSE06": 1.1, "DD-PBE0": 0.7, "HISS": 0.81, "HSE06, relaxed": 1.06}, {"member": "cell 2, site 115 (InGaZn2)", "note": "Its trapped form is shallow in r²SCAN.", "r²SCAN": 1.1, "HSE06": 0.91, "DD-PBE0": 0.51, "HISS": 0.65, "HSE06, relaxed": 0.88}, {"member": "cell 2, site 126 (In3Zn)", "r²SCAN": 0.36, "HSE06": 0.13, "DD-PBE0": -0.26, "HISS": -0.14, "HSE06, relaxed": 0.1}, {"member": "cell 2, site 153 (InGaZn2)", "note": "Its trapped form is shallow in r²SCAN.", "r²SCAN": 0.71, "HSE06": 0.54, "DD-PBE0": 0.15, "HISS": 0.34, "HSE06, relaxed": 0.51}, {"member": "cell 3, site 109 (In2Zn2)", "note": "Its trapped form is shallow in r²SCAN.", "HSE06": 0.78, "DD-PBE0": 0.39, "HISS": 0.55, "HSE06, relaxed": 0.74}, {"member": "cell 3, site 120 (InZn2)", "note": "Its trapped form is shallow in r²SCAN.", "r²SCAN": 0.75, "HSE06": 0.52, "DD-PBE0": 0.12, "HISS": 0.22, "HSE06, relaxed": 0.48}, {"member": "cell 3, site 122 (InGaZn2)", "note": "Its trapped form is shallow in r²SCAN.", "r²SCAN": 0.74, "HSE06": 0.57, "DD-PBE0": 0.18, "HISS": 0.34, "HSE06, relaxed": 0.51}, {"member": "cell 4, site 107 (InZn2)", "note": "Its trapped form is shallow in r²SCAN.", "r²SCAN": 0.49, "HSE06": 0.23, "DD-PBE0": -0.2, "HISS": -0.15, "HSE06, relaxed": 0.2}, {"member": "cell 4, site 136 (InGaZn2)", "r²SCAN": 0.42, "HSE06": 0.23, "DD-PBE0": -0.17, "HISS": -0.06, "HSE06, relaxed": 0.19}, {"member": "cell 4, site 85 (GaZn2)", "r²SCAN": 0.79, "HSE06": 0.55, "DD-PBE0": 0.15, "HISS": 0.25, "HSE06, relaxed": 0.51}, {"member": "cell 5, site 118 (InGaZn)", "note": "Its trapped form is shallow in r²SCAN.", "r²SCAN": 0.95, "HSE06": 0.76, "DD-PBE0": 0.37, "HISS": 0.53}, {"member": "cell 5, site 159 (Ga2Zn)", "r²SCAN": 0.61, "HSE06": 0.42, "DD-PBE0": 0.02, "HISS": 0.13, "HSE06, relaxed": 0.39}, {"member": "cell 5, site 81 (InGaZn2)", "r²SCAN": 0.63, "HSE06": 0.4, "DD-PBE0": 0.0, "HISS": 0.13, "HSE06, relaxed": 0.38}, {"member": "cell 6, site 116 (InZn3)", "note": "Its trapped form is shallow in r²SCAN.", "r²SCAN": 0.57, "HSE06": 0.37, "DD-PBE0": -0.02, "HISS": 0.13, "HSE06, relaxed": 0.33}, {"member": "cell 6, site 122 (In2Zn2)", "note": "Its trapped form is shallow in r²SCAN.", "r²SCAN": 0.7, "HSE06": 0.48, "DD-PBE0": 0.08, "HISS": 0.2}, {"member": "cell 6, site 156 (Ga2Zn)", "note": "Its trapped form is shallow in r²SCAN.", "r²SCAN": 0.57, "HSE06": 0.38, "DD-PBE0": -0.02, "HISS": 0.11, "HSE06, relaxed": 0.34}, {"member": "cell 7, site 108 (GaZn2)", "note": "Its defect led to a lower form of the cell.", "r²SCAN": 0.63, "HSE06": 0.42, "DD-PBE0": 0.02, "HISS": 0.17, "HSE06, relaxed": 0.39}, {"member": "cell 7, site 125 (InZn2)", "r²SCAN": 0.71, "HSE06": 0.49, "DD-PBE0": 0.09, "HISS": 0.26, "HSE06, relaxed": 0.47}, {"member": "cell 7, site 139 (GaZn3)", "note": "Its trapped form is shallow in r²SCAN.", "r²SCAN": 0.81, "HSE06": 0.61, "DD-PBE0": 0.21, "HISS": 0.35, "HSE06, relaxed": 0.59}, {"member": "cell 8, site 130 (InGaZn2)", "r²SCAN": 0.76, "HSE06": 0.54, "DD-PBE0": 0.13, "HISS": 0.24, "HSE06, relaxed": 0.51}, {"member": "cell 8, site 133 (In2Zn2)", "r²SCAN": 0.88, "HSE06": 0.66, "DD-PBE0": 0.27, "HISS": 0.4, "HSE06, relaxed": 0.64}, {"member": "cell 8, site 79 (Ga2Zn)", "r²SCAN": 0.85, "HSE06": 0.67, "DD-PBE0": 0.28, "HISS": 0.43, "HSE06, relaxed": 0.64}]}, {"quantity": "the level (+1/−1) from the conduction edge once each charge has made the most downhill of its lowest few hops, if any, in eV"}, {"quantity": "the formation energy at charge +1, in eV"}, {"quantity": "the formation energy at charge −1, in eV"}, {"quantity": "the energy of filling the same site's vacancy from H₂, from charge 0 to +1, for each H and with electrons at the conduction edge, in eV"}, {"quantity": "the energy of filling the same site's vacancy from H₂, from charge +2 to +1, for each H and with electrons at the conduction edge, in eV"}, {"quantity": "the barrier of the lowest hop found at charge +1 (from H on metal to a hydroxyl), in eV"}, {"quantity": "the barrier of the lowest hop found at charge +1 (H moves among the metals), in eV"}]}